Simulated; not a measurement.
{"formula": "NiCuZn2", "space_group": "Cmmm", "property": "plasma frequency and Fermi velocity", "method": {"name": "r²SCAN", "program": "The DFT code and BoltzTraP2 26.3.1", "known_error": "In our tests on 28 metals, its plasma frequencies missed the measured ones by 13% in the median and were mostly too high, most of all in the magnets Fe and FeSn, at 1.7 and 2.6 times the measured."}, "notes": ["BoltzTraP2 interpolated the bands from 637 irreducible k-points. The sums over the Fermi surface are at 300 K, without spin–orbit coupling. The plasma frequency is Drude's, unscreened. All electrons are taken to have one mean free path λ, which isn't calculated. Correlations that make electrons heavier are left out."], "structure": {"cell": {"a": 5.411, "b": 6.558, "c": 2.704}, "sites": [["Ni", "2a", 0, 0, 0], ["Cu", "2b", 0.5, 0, 0], ["Zn", "4f", 0.25, 0.25, 0.5]], "relaxed_in": "r²SCAN", "starting_structure": "a calculated one from the Alexandria database"}, "values": {"plasma_frequency_eV": 7.23, "rms_fermi_velocity_1e5_m_per_s": 7.42, "resistivity_times_mean_free_path_1e-16_ohm_m2": 7.82, "lowest_plasma_frequency_eV": 5.66, "highest_plasma_frequency_eV": 8.37, "resistivity_times_mean_free_path_along_best_axis_1e-16_ohm_m2": 6.5, "resistivity_times_mean_free_path_along_worst_axis_1e-16_ohm_m2": 11.2}, "ground_state": {"method": "r²SCAN", "program": "dft", "energy_above_hull_meV_per_atom": 12, "magnetic_order": "none"}, "notes_on_the_results": {"notes": ["The plasma frequency is 8.37 eV along b, 7.40 along a and 5.66 along c, with a root mean square of 7.23. On their own k-mesh, these sums have 0.44 states per eV and atom at the Fermi level.", "The resistivity times λ is 6.50 × 10⁻¹⁶ Ω m² along b, 7.11 along a and 11.2 along c, with a harmonic mean of 7.82."]}, "run_times": {"this_property": ["r²SCAN single point with band energies, 3 runs (4 atoms, 864 k-points): from 16 s (bands at 250 k-points) to 25 s (bands at 637 k-points) on 4 vCPUs (Intel Xeon), summing to 65 s.", "BoltzTraP2, band interpolation and Boltzmann transport, 2 runs (4 atoms, 3 bands): 4 s (250 irreducible k-points) and 5 s (637 irreducible k-points) on 4 vCPUs (AMD EPYC).", "Together these used 4.9 vCPU-minutes."]}}